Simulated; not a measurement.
{"material": "amorphous Ge₁₀Se₉₀", "family": "infrared chalcogenide glasses", "design": {"base": "Se", "second": "Ge", "second_percent": 10, "third": null, "third_percent": 0, "fourth": null, "fourth_percent": 0}, "nominal_atomic_percent": {"Ge": 10.0, "Se": 90.0}, "method": "One cell of this glass, which learned potentials quenched from the melt and DFT then relaxed. One cell's values scatter about the glass's. The melts were cooled under a load, which was chosen to bring six trial glasses near their measured densities. So fast a quench leaves more disorder than a real glass has, and the composition may really crystallise or unmix. VASP then calculated the cells in r²SCAN+rVV10 at one k-point, without spin. A cell counts as relaxed if no force is over 0.15 eV/Å. A learned potential proposes how the ions follow a strain or a field, and directions in which it slides are pinned. That can leave one cell's modulus a fifth too high. The moduli are Voigt's averages, an upper bound. Neighbours are counted within 0.4 Å of the sum of their covalent radii but not across four-membered rings, and their means are over the atoms. The mean bond length averages each kind of bond's median. The formation energy is from the elements' crystals and molecules, whose runs had their own cutoff and k-meshes, with no correction. The electrons' responses are plain r²SCAN's. The spectrum is of independent electrons on a finer mesh, with the empty bands raised by HSE06's shift. Tauc's line is fitted where α is 100,000 to 400,000 per cm. The index is at 1550 nm, from that spectrum alone. The index leaves out the defects' absorption, below the Tauc gap or under 0.25 eV in r²SCAN. A nearly gapless cell's index can be a fifth from the others'.", "check_against_measurements": {"summary": "Against measurements on chalcogenide films and glasses, this method's mean error, and its root-mean-square error in a change, were: density 3% low and 4% (32 cases, and 1 with no value); Young's modulus 14% low and 20% (32 cases); index 7% high and 11% (18 cases); dielectric constant κ 4% high and 24% (8 cases, and 2 with no value); Tauc gap 22% low and 29% (27 cases). Over amorphous materials of all sorts, they were 1% high and 2% for 50 bond lengths, and 1% high and 13% for 53 coordination numbers. Between like materials the Tauc gap did no better than predicting no change. There were too few cases to judge dielectric constant κ. No formation energy or thermal conductivity was compared.", "properties": {"density": {"bar": "met", "least_change_taken_as_resolved": "10%"}, "Young's modulus": {"bar": "missed, with an error in a change of 20%, against a bar of 13% and 44% for predicting no change", "least_change_taken_as_resolved": "22%"}, "refractive index": {"bar": "missed, with an error in a change of 11%, against a bar of 3.5% and 22% for predicting no change", "least_change_taken_as_resolved": "13%"}, "mean bond length": {"bar": "missed, with an error in a change of 2.7% among films, against a bar of 2% and 22% for predicting no change", "least_change_taken_as_resolved": "4%"}, "mean coordination number": {"bar": "missed, with an error in a change of 13% (15% among films), against a bar of 10% and 69% for predicting no change", "least_change_taken_as_resolved": "17%"}}, "failed": {"Tauc gap, between like materials": "an error in a change of 29%, against a bar of 9% and 24% for predicting no change"}}, "atoms_in_the_cell": {"Ge": 10, "Se": 90}, "density_g_per_cm3": 4.207, "youngs_modulus_gpa": 10.878, "mean_coordination": 2.2, "mean_bond_length_angstrom": 2.363, "formation_energy_ev_per_atom": -0.01, "static_dielectric_constant": 7.509, "refractive_index": 2.539, "tauc_gap_ev": 1.541, "bulk_modulus_gpa": 9.968, "shear_modulus_gpa": 4.126, "electronic_dielectric_constant": 6.435, "hse06_gap_between_levels_at_gamma_ev": 1.868, "failures": [], "structure_from_the_learned_potential": {"cubic_cell_side_angstrom": 14.584, "positions_angstrom": {"Ge": [[0.22, 13.228, 10.305], [0.311, 3.949, 6.407], [2.776, 14.023, 11.835], [13.972, 12.862, 6.345], [10.217, 2.955, 10.997], [7.519, 1.708, 1.896], [5.058, 0.86, 14.176], [10.533, 0.062, 11.904], [10.878, 14.412, 5.93], [3.561, 5.206, 6.102]], "Se": [[1.837, 11.03, 1.246], [14.269, 9.589, 9.218], [0.901, 8.928, 1.641], [9.438, 4.911, 1.101], [3.996, 3.688, 9.434], [6.248, 10.564, 1.887], [10.292, 8.804, 4.91], [2.62, 11.541, 6.897], [8.626, 13.3, 11.382], [6.313, 4.228, 4.255], [0.169, 14.201, 8.134], [14.54, 1.711, 14.53], [7.995, 5.552, 12.291], [8.158, 3.448, 9.905], [4.752, 0.043, 10.7], [9.268, 13.291, 4.551], [3.315, 8.682, 9.348], [5.092, 3.857, 7.403], [8.702, 6.627, 14.24], [12.039, 10.044, 1.016], [0.182, 12.22, 0.108], [12.962, 0.621, 1.213], [9.314, 8.432, 2.824], [4.538, 10.995, 3.489], [4.516, 2.745, 0.945], [11.425, 4.996, 11.093], [3.518, 6.327, 2.17], [12.496, 8.066, 4.86], [4.603, 7.24, 5.501], [8.401, 9.789, 12.608], [13.717, 3.119, 8.273], [12.177, 11.399, 6.807], [1.948, 4.445, 14.103], [11.985, 5.872, 5.698], [10.194, 2.041, 6.426], [14.002, 13.294, 2.113], [7.685, 1.265, 9.192], [5.287, 9.07, 0.402], [2.004, 7.584, 10.97], [9.876, 1.63, 2.207], [6.148, 12.008, 8.613], [0.215, 4.507, 9.917], [6.903, 14.374, 0.65], [13.384, 4.38, 4.603], [13.062, 0.033, 4.985], [11.769, 4.617, 0.689], [10.527, 8.983, 11.907], [5.324, 1.878, 12.036], [3.434, 13.724, 7.044], [5.618, 11.284, 10.806], [11.013, 13.104, 7.92], [12.798, 12.093, 11.04], [1.519, 5.844, 7.156], [8.644, 5.558, 6.927], [12.275, 13.393, 12.927], [2.175, 11.976, 10.841], [3.285, 13.885, 14.156], [9.647, 7.783, 10.079], [1.076, 11.706, 5.133], [1.805, 2.318, 5.555], [8.645, 11.942, 13.341], [7.287, 9.173, 6.563], [8.381, 5.308, 4.618], [9.963, 1.998, 13.162], [5.392, 9.005, 10.425], [10.862, 8.638, 8.293], [5.641, 6.975, 1.451], [7.962, 1.478, 6.872], [2.974, 7.82, 3.886], [6.509, 1.884, 4.06], [0.24, 9.133, 11.434], [13.029, 7.749, 8.504], [0.981, 3.399, 1.352], [2.906, 3.896, 4.182], [7.026, 7.094, 7.677], [6.722, 3.55, 0.639], [1.72, 8.134, 14.102], [0.508, 6.232, 13.498], [4.61, 13.326, 3.628], [0.788, 0.68, 11.405], [4.622, 5.701, 10.571], [5.421, 13.605, 5.808], [9.75, 10.399, 1.654], [10.028, 13.879, 2.431], [12.089, 7.984, 0.031], [13.45, 3.913, 11.696], [12.646, 6.432, 1.82], [5.616, 5.207, 12.604], [8.085, 10.845, 8.0], [11.341, 1.125, 9.939]]}}, "structure_relaxed_by_dft": {"cubic_cell_side_angstrom": 14.569, "positions_angstrom": {"Ge": [[0.173, 13.384, 10.497], [0.144, 3.786, 6.398], [2.705, 14.127, 12.115], [13.792, 12.647, 6.806], [10.018, 3.125, 11.162], [7.589, 1.742, 1.951], [5.018, 1.027, 14.376], [10.434, 0.231, 12.091], [10.618, 14.072, 6.069], [3.445, 4.973, 6.152]], "Se": [[2.087, 11.071, 0.828], [14.077, 8.765, 7.867], [1.258, 8.932, 1.153], [9.54, 5.032, 1.234], [3.884, 3.655, 9.619], [6.366, 10.198, 2.415], [11.427, 9.265, 5.001], [2.611, 11.459, 7.125], [8.58, 13.378, 11.52], [6.172, 4.135, 4.298], [0.196, 14.218, 8.275], [14.33, 2.015, 0.02], [7.787, 5.919, 12.482], [7.947, 3.578, 10.058], [4.725, 0.043, 10.983], [9.004, 13.099, 4.575], [3.927, 8.659, 8.826], [4.971, 3.742, 7.568], [8.723, 6.791, 14.413], [12.255, 9.901, 0.705], [0.286, 12.292, 14.487], [13.188, 0.704, 1.548], [9.836, 8.751, 3.357], [4.465, 10.787, 3.693], [4.604, 2.987, 1.08], [11.229, 5.174, 11.247], [3.47, 6.168, 2.026], [13.248, 7.836, 4.657], [4.475, 7.004, 5.443], [8.426, 9.865, 12.843], [13.414, 3.166, 8.264], [12.122, 11.294, 7.86], [2.052, 4.448, 13.623], [11.996, 5.815, 5.091], [10.106, 1.805, 6.392], [14.43, 13.341, 2.039], [7.559, 1.401, 9.285], [5.472, 9.037, 0.589], [2.127, 7.966, 10.21], [9.925, 1.541, 2.366], [6.278, 11.955, 8.277], [0.007, 4.537, 9.879], [6.845, 14.392, 0.771], [13.405, 4.124, 4.405], [12.783, 13.982, 5.112], [11.753, 4.522, 0.542], [10.467, 9.284, 11.81], [5.278, 1.96, 12.21], [3.357, 13.682, 7.095], [5.879, 11.361, 10.528], [10.649, 13.118, 8.249], [12.669, 12.348, 11.198], [1.392, 5.68, 7.111], [8.677, 5.515, 6.791], [12.214, 13.598, 13.135], [2.033, 12.038, 11.199], [3.09, 14.229, 14.462], [9.371, 7.937, 10.192], [0.872, 11.456, 5.539], [1.675, 2.081, 5.721], [8.522, 12.097, 13.509], [7.215, 8.975, 6.356], [8.233, 5.266, 4.515], [9.737, 2.142, 13.327], [5.707, 9.037, 10.297], [10.484, 8.353, 8.197], [5.648, 6.834, 1.392], [7.843, 1.567, 6.955], [2.896, 7.588, 3.79], [6.518, 1.82, 4.093], [0.389, 9.526, 9.941], [12.516, 7.152, 8.482], [1.222, 3.647, 1.079], [2.85, 3.552, 4.302], [7.011, 6.97, 7.593], [6.878, 3.649, 0.73], [2.022, 8.203, 13.549], [0.728, 6.354, 13.003], [4.344, 13.122, 3.623], [0.789, 0.861, 11.515], [4.493, 5.748, 10.66], [5.265, 13.66, 5.705], [10.099, 10.293, 1.618], [10.011, 13.76, 2.552], [12.294, 7.866, 14.179], [13.272, 4.078, 11.752], [12.954, 6.325, 1.354], [5.342, 5.581, 12.796], [8.177, 10.754, 7.582], [11.181, 1.329, 10.122]]}}, "run_times": ["melt and quench on a learned NEP in LAMMPS, and an anneal on PET-MAD-S 1.6, 6 runs (100 atoms): 751 to 1,161 s each on 4 vCPUs (AMD EPYC, Intel Xeon).", "r²SCAN+rVV10 relaxation in VASP, 6 runs (100 atoms): 483 to 1,649 s each on 16 vCPUs (AMD EPYC).", "r²SCAN response to a field in VASP, 3 runs (100 atoms): 2,395 to 3,074 s each on 16 vCPUs (AMD EPYC).", "r²SCAN+rVV10 force constants in VASP, 3 runs (100 atoms): 571 to 719 s each on 16 vCPUs (AMD EPYC, Intel Xeon).", "r²SCAN+rVV10 elastic constants in VASP, 6 runs (100 atoms): 859 to 1,559 s each on 16 vCPUs (AMD EPYC, Intel Xeon).", "HSE06 levels in VASP, 4 runs (100 atoms): 207 to 353 s each on 16 vCPUs (AMD EPYC, Intel Xeon).", "r²SCAN optical spectrum in VASP, 4 runs (100 atoms): 537 to 723 s each on 16 vCPUs (AMD EPYC).", "r²SCAN response to a field in VASP, with no result: 138 s on 16 vCPUs (AMD EPYC)."]}